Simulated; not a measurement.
{"formula": "C10H4F2O2S", "space_group": "Pnma", "property": "effective masses", "method": {"name": "r²SCAN+rVV10 without spin–orbit coupling or phonons, as the bare bands' conductivity masses, averaged over each edge's carriers at 300 K", "program": "The DFT code and BoltzTraP2 26.3.1"}, "notes": ["A carrier's mass is the harmonic mean over directions.", "The distance to the next band is the least at one k-point, among the states within 0.1 eV of the edge.", "Values are capped at 50 mₑ. A heavier mass is only rough, and the interpolation's noise can make it far too light.", "Coordinates of k are in the reciprocal axes of the conventional cell.", "The remaining notes are on the crystal's structure and ground state.", "In a crystal of molecules, the gap in r²SCAN+rVV10 was typically 35 to 45% narrower than by G₀W₀ in our tests."], "structure": {"cell": {"a": 19.739, "b": 11.493, "c": 3.65}, "sites": [["C", "8d", 0.0092, 0.1894, 0.1897], ["C", "8d", 0.0652, 0.1314, 0.3216], ["C", "8d", 0.1217, 0.1894, 0.4567], ["C", "8d", 0.2105, 0.6416, 0.3071], ["C", "8d", 0.2297, 0.1885, 0.694], ["H", "8d", 0.0337, 0.6405, 0.9117], ["H", "8d", 0.1968, 0.5512, 0.3343], ["O", "8d", 0.1743, 0.124, 0.5891], ["S", "4c", 0.3456, 0.25, 0.9144], ["F", "8d", 0.067, 0.0141, 0.3256]], "relaxed_in": "r²SCAN+rVV10", "starting_structure": "a measured one from the Crystallography Open Database"}, "values": {"electron_mass_mₑ": 3.8, "electron_masses_by_direction_mₑ": {"along c": 1.6, "along a": 10, "along b": 13}, "electron_density_of_states_mass_mₑ": 5.4, "effective_density_of_conduction_states_at_300_K_per_cm3": 3.2e+20, "conduction_bottom_at": "zone-boundary point k = (0, 0, 0.5)", "distance_to_the_next_conduction_band_eV": 0.0, "hole_mass_mₑ": 16, "hole_masses_by_direction_mₑ": {"along c": 6.2, "along a": 49, "along b": "over 50"}, "hole_density_of_states_mass_mₑ": 15, "effective_density_of_valence_states_at_300_K_per_cm3": 1.4e+21, "valence_top_at": "Γ", "distance_to_the_next_valence_band_eV": 0.0}, "ground_state": {"method": "r²SCAN+rVV10", "program": "dft", "energy_above_hull_meV_per_atom": 377, "magnetic_order": "none"}, "notes_on_the_results": {"notes": ["Two bands meet at the conduction bottom, to within 5 meV.", "Holes, whose edge lies at Γ: 6.21 mₑ along c, 48.6 along a and 150 along b, with a harmonic mean of 15.9. Their density-of-states mass, with all bands and valleys, is 14.6 mₑ. At the edge's own wavevector, the next band lies 0.01 eV lower. Among the states within 0.1 eV of the edge, that vertical distance falls to zero."], "on_the_method": {"known_error": "We have no test on crystals of molecules or on bands as narrow as its electrons' and holes', whose masses depend strongly on the functional, and whose real carriers often hop as small polarons."}}, "run_times": {"this_property": ["r²SCAN+rVV10 single point with band energies, 6 runs (76 atoms, 12 k-points): from 13 s (bands at 22 k-points) to 2.7 min (bands at 320 k-points) on 16 vCPUs, summing to 5.8 min.", "BoltzTraP2, band interpolation and Boltzmann transport (76 atoms, 16 bands, 101 irreducible k-points): 4 s on 4 vCPUs (Intel Xeon).", "Together these used 93 vCPU-minutes."]}}